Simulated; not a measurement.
{"film": "amorphous In–Ga–Zn oxide (In:Ga:Zn = 5:1:6)", "defect": "one H in an oxygen vacancy", "series": "Single H atoms in oxygen vacancies in amorphous In–Ga–Zn oxide (In:Ga:Zn = 5:1:6), from site to site", "method": "Plane-wave PAW DFT in our DFT code, at the one k-point (¼, ¼, ¼) and at the film's own fixed lattice. r²SCAN found the structures, with the middle of a smooth cutoff at 330 eV in the searches and then at 540 eV. HSE06, DD-PBE0 and HISS are single points at those structures, at 510 eV. DD-PBE0 has 1/ε∞ = 0.256 of exact exchange, by the film's calculated ε∞, and HISS is a double range-separated hybrid. An even number of electrons was relaxed without spin, and then tested for a lower magnetic state in r²SCAN, but in the hybrids only at saddles with a narrow gap. \"HSE06, relaxed\" is no single point, but has each structure converged again in HSE06. At each charge DFT relaxed starting structures about the site, and for a full shell that stayed there a learned potential proposed more. The lowest form at the site was taken, which needn't be the lowest in the cell. Where hops were searched, it then settled, step by step, into any lower minimum that it reaches with its electrons kept, either over less than 0.2 eV or, if that minimum is no hop away, by a way no higher than its lowest hop. Values are for the settled form unless they say otherwise. Only forms with the H on metal were searched, and a hydroxyl beside trapped electrons may lie lower. Further electrons count as the defect's if a metal within 4.2 Å of the H has a good share of them, so their trap may be a new bond beside it. Some starts at −1 moved metals or an O by 1 to 3 Å to make room for one, and how fast such a form arises is unknown. The learned potential followed up only the first round of those starts, and only where that gave a new or lower form. A formation energy has the Fermi level at the conduction edge, counts O from ½O₂ and H from ½H₂ at rest, and has Kumagai and Oba's correction for a charge's images. A level (q/q′) is the Fermi level at which those charges tie. Levels are counted from the same method's conduction edge in the perfect cell, with its atoms at rest, so a negative one is in the gap and a positive one in the band. That edge is at Γ, from a 2×2×2 mesh. Electrons that spread over more than a quarter of the atoms are the band's, and give no value. Atoms' shares and charges, lengths and harmonic wavenumbers are r²SCAN's. A free energy adds the ideal gas and three modes for each atom that comes or goes, and no other change in the film's vibrations or edges. To see whether the glass itself had relaxed, each full shell's form was undone, with any missing O put back in the best of up to 25 holes. A form one hop away wasn't, and may include such a gain. It's the end of one of the lowest few hops, and others may end lower. In, Ga and Zn count as bonded to O within 2.65, 2.35 and 2.5 Å, and to H within 2.45, 2.2 and 2.25. A bond to O is broken or made if it passes that by 0.15 Å on both sides. Coordinates are in Å from the O, the vacant site, the H or the middle of two H.", "film's_making": "The film is modelled by 7 cubic, periodic and stoichiometric cells of 162 atoms, with no surface and no hydrogen of their own. A learned potential cooled each from a melt, at 10 K/ps from 1,900 to 700 K, at no pressure. 1 more of this film's cells was dropped for beginning to crystallise. r²SCAN relaxed the cells to zero pressure, though a cube keeps a shear stress of about 1 GPa, and aged them: it put a vacancy (neutral, and +2) or a proton at each O, or a hydride beside each metal atom, relaxed, undid that and relaxed again, and kept any form that was over 0.04 eV lower with no O–O or metal–metal bond. A wider search can still find lower ones. A sputtered or ALD film isn't made so, and its structure may differ.", "known_errors": "At 34 sites r²SCAN's search was repeated with twice the effort and another seed. Of their 60 forms, 49 kept their energy within 0.05 eV. Seven came out lower, by up to 0.4 eV (about 30% of r²SCAN's gap), and four higher, by up to 0.75. Forms in five compositions were relaxed again in cells eight times as large, in r²SCAN at the lower cutoff and with no new search. Some bare vacancies then gave their electrons to the band, and fell by 0.4 to 1.5 eV (30% of r²SCAN's gap or more), so the small cell can hold forms that a film wouldn't. They were all three neutral ones whose filled level lay within 0.3 eV of the conduction edge, three of 13 from there to 0.7, and seven of nine at +1 within 0.6, but none of 13 deeper forms. With electrons kept at the defect, 39 levels moved by 0.05 eV (root mean square; 4% of that gap), and 81 formation energies by 0.06, but 20 others, in which more than five atoms move over 0.5 Å, by 0.18 (15%). At the same structures, 16 r²SCAN levels differed in VASP by 0.04 eV, and 40 formation energies by 0.07 (root mean squares; 3 and 5% of the gap). From each method's conduction edge, 29 levels lay on average 0.57 eV higher in r²SCAN than in the RPA with G₀W₀'s edge, and 0.40 higher in HSE06 (19 and 14% of G₀W₀'s gap). DD-PBE0's and HISS's differed from the RPA's by 2 and 5% of it (root mean squares), though their gaps are 17% wider. Those tests were made before starts that rearrange the film were added at −1. With about twice the starts, that form's energy then stayed within 0.05 eV at 11 of 16 sites, fell at two, by up to 0.7 eV (about half of r²SCAN's gap), and rose at three, by up to 0.5. In cells eight times as large, 20 forms with two electrons trapped beside one H were relaxed again too. Five of the nine whose filled level lay over r²SCAN's conduction edge or within 0.3 eV of it gave them to the band, but none of 11 deeper ones. With their electrons kept, their levels moved by 0.05 eV (root mean square; 3% of r²SCAN's gap). ", "lab_check": "We found no measured thermodynamic level or formation energy of this defect in an amorphous film, so those and their trends with composition are unchecked. In crystalline ZnO, r²SCAN makes H on an O site a shallow donor, as is observed. Five of hydrogen's harmonic wavenumbers in crystalline ZnO and In₂O₃ were 5.3% from measured ones in r²SCAN (root mean square, with the stretches' anharmonicity taken out), which just misses our bar of 5%. This defect's two were 8% low and 5% high. HSE06's gap of amorphous InGaZnO₄ is 21% under measured ones, and DD-PBE0's and HISS's are 8 to 9% over.", "cell": {"atoms": "In30 Ga6 Zn36 O90", "side_Å": 12.76, "film's_density_g/cm³": 6.14}, "site": "cell 2, site 145 (In3), an O that was chosen at random, apart from its cell's others", "that_O_in_the_perfect_film": {"its_metals_(and_how_many_O_each_has)": "In at 2.14 Å (6 O), In at 2.20 Å (5 O), In at 2.21 Å (6 O)", "Bader_charge_e": -1.31, "electron's_potential_energy_over_the_mean_at_O_eV": 0.41, "atoms_within_3.5_Å_xyz": "O 0.00 0.00 0.00; In 0.00 0.69 2.03; In -0.48 1.91 -0.98; In -1.66 -1.03 -1.03; In 1.78 -0.64 -1.88; O -0.09 -1.48 -2.33; O -0.36 2.61 1.01; O -2.05 0.93 -1.90; O 1.28 1.53 -2.25; O -1.44 -2.69 0.38; O 2.07 1.24 1.93; O -0.03 -1.38 2.86; In 0.40 -2.95 1.34; Zn 3.19 -0.21 1.25; O -3.39 -0.67 0.21; O -2.10 0.65 2.71"}, "cell's_gap_eV": {"r²SCAN": 1.1, "HSE06": 2.17, "DD-PBE0": 2.92, "HISS": 3.07, "HSE06, relaxed": 2.24}, "calculated_static_permittivity_in_the_correction": 13.6, "charges": [{"charge": "+1", "starting_structures": "25", "hydrogen_is": "H on metal", "hydrogen": [{"nearest_O_Å": 2.667, "its_metals": "In at 1.88 Å (5 O), In at 2.00 Å (5 O)", "Bader_charge_e": -0.5}], "from_the_chosen_site_Å": 0.89, "film's_change": {"furthest_move": "In by 1.60 Å", "move_over_0.5_Å": "3 In, 1 Zn and 7 O", "bonds_broken": "2 In–O and 4 Zn–O", "bonds_made": "2 In–O and 2 Zn–O"}, "atoms_within_3.5_Å_xyz": "H 0.00 0.00 0.00; In 0.59 0.50 1.71; In -0.97 -1.20 -1.28; In -1.12 2.21 -0.79; O -1.34 0.77 -2.17; O 0.20 2.57 0.76; O -2.70 -0.90 -0.06; O -1.41 0.41 2.52; O -0.63 -2.85 0.11; O 0.73 -1.56 -2.40; O 2.60 0.83 1.27; O 0.72 -1.57 2.47; Zn -2.89 0.47 1.28", "H's_wavenumbers_cm⁻¹": [1523, 734, 578], "formation_energy_eV": {"r²SCAN": 2.28, "HSE06": 2.12, "DD-PBE0": 2.44, "HISS": 2.4, "HSE06, relaxed": 2.17}, "of_which_the_images'_correction_in_r²SCAN_eV": 0.08, "to_add_for_a_free_energy_eV": {"note": "Those two gases can't be in equilibrium together. In H₂, water sets a far lower potential for O, which wasn't calculated."}}, {"charge": "0", "starting_structures": "12, of which 6 gave electrons to the conduction band", "hydrogen_is": "H on metal", "hydrogen": [{"nearest_O_Å": 2.724, "its_metals": "In at 1.88 Å (5 O), In at 1.99 Å (3 O)", "Bader_charge_e": -0.47}], "trapped_electrons": {"of_the_highest_filled_level": "In with 4 O has 24% (and gains 0.38 e), In with 3 O has 12% (and gains 0.38 e)", "closest_of_those_metals": "In–In at 3.03 Å, against 3.17 in the perfect film"}, "from_the_chosen_site_Å": 0.57, "film's_change": {"furthest_move": "O by 1.46 Å", "move_over_0.5_Å": "5 O, 2 In and 2 Zn", "bonds_broken": "5 In–O and 2 Zn–O", "bonds_made": "2 In–O and 7 Zn–O"}, "trapped_electrons'_Kohn–Sham_level_eV": {"r²SCAN": -0.02, "HSE06": -0.58, "DD-PBE0": -1.29, "HISS": -1.17, "HSE06, relaxed": -0.57}, "formation_energy_eV": {"r²SCAN": 3.83, "HSE06": 3.51, "DD-PBE0": 3.52, "HISS": 3.62, "HSE06, relaxed": 3.51}}, {"charge": "−1", "starting_structures": "117, of which 79 gave electrons to the conduction band and 1 trapped their charge elsewhere in the film", "hydrogen_is": "H on metal", "hydrogen": [{"nearest_O_Å": 2.679, "its_metals": "In at 1.83 Å (5 O), In at 2.31 Å (3 O)", "Bader_charge_e": -0.48}], "trapped_electrons": {"of_the_highest_filled_level": "In with 4 O has 19% (and gains 0.55 e), In with 3 O has 16% (and gains 0.62 e)", "closest_of_those_metals": "In–In at 2.77 Å, against 3.17 in the perfect film"}, "from_the_chosen_site_Å": 0.82, "film's_change": {"furthest_move": "O by 1.57 Å", "move_over_0.5_Å": "4 O, 3 In and 2 Zn", "bonds_broken": "5 In–O and 2 Zn–O", "bonds_made": "2 In–O and 6 Zn–O"}, "atoms_within_3.5_Å_xyz": "H 0.00 0.00 0.00; In -0.28 0.98 1.52; In -1.81 -0.43 -1.36; O -0.48 -1.18 2.36; In -0.09 -2.74 0.80; O -1.84 -2.28 -0.25; O 1.80 1.72 1.57; O -0.37 -1.09 -2.72; O -0.81 2.91 0.35; In 1.61 -0.36 -2.66; O 1.84 -2.25 1.34; Zn 3.15 0.59 0.59; O -2.48 0.86 1.99; In -2.06 2.33 -1.38", "H's_wavenumbers_cm⁻¹": [1379, 689, 591], "trapped_electrons'_Kohn–Sham_level_eV": {"r²SCAN": -0.07, "HSE06": -0.68, "DD-PBE0": -1.39, "HISS": -1.23, "HSE06, relaxed": -0.68}, "formation_energy_eV": {"r²SCAN": 4.14, "HSE06": 3.6, "DD-PBE0": 3.28, "HISS": 3.41, "HSE06, relaxed": 3.55}, "of_which_the_images'_correction_in_r²SCAN_eV": 0.11, "to_add_for_a_free_energy_eV": {"note": "Those two gases can't be in equilibrium together. In H₂, water sets a far lower potential for O, which wasn't calculated."}}], "level_(+1/−1)_from_the_conduction_edge_eV": {"r²SCAN": 0.93, "HSE06": 0.74, "DD-PBE0": 0.42, "HISS": 0.51, "HSE06, relaxed": 0.69}, "stable_charge_at_the_conduction_edge,_before_any_hop": {"r²SCAN": "+1", "HSE06": "+1", "DD-PBE0": "+1", "HISS": "+1", "HSE06, relaxed": "+1"}, "those_methods_agree_on_it": true, "formation_energy_of_this_site's_vacancy_with_no_H,_before_any_settling_elsewhere,_by_charge_eV": {"+2": {"r²SCAN": 2.26, "HSE06": 2.27, "DD-PBE0": 2.93, "HISS": 2.99, "HSE06, relaxed": 2.35}, "0": {"r²SCAN": 3.01, "HSE06": 2.62, "DD-PBE0": 2.64, "HISS": 2.78, "HSE06, relaxed": 2.61}}, "energy_of_filling_it_from_H₂,_for_each_H,_with_electrons_at_the_conduction_edge_eV": {"from charge 0 to +1": {"r²SCAN": -0.73, "HSE06": -0.5, "DD-PBE0": -0.19, "HISS": -0.38, "HSE06, relaxed": -0.44}, "from charge +2 to +1": {"r²SCAN": 0.03, "HSE06": -0.15, "DD-PBE0": -0.48, "HISS": -0.6, "HSE06, relaxed": -0.18}}, "notes": ["At charge +1, the film doesn't go back once the defect is undone, but in r²SCAN stays 0.06 eV over where it began.", "At charge 0, in r²SCAN, HSE06 and relaxed HSE06, the highest filled level lies over the conduction edge or within 0.6 eV of it, so in a larger cell the band may take its electrons.", "At charge 0, the program warns of unconfirmed_state in HSE06, DD-PBE0, HISS and relaxed HSE06.", "At charge −1, in r²SCAN, the highest filled level lies over the conduction edge or within 0.3 eV of it, so in a larger cell the band may take its electrons.", "At charge −1, the film doesn't go back once the defect is undone, but in r²SCAN stays 0.09 eV over where it began."], "note_on_the_runs": "A run of rough relaxations has up to four, with the time of all and the steps of the longest.", "run_times": ["rough r²SCAN relaxations of a search, in our DFT code, 12 runs (162 atoms): 50 to 365 s each on 8 vCPUs (AMD EPYC).", "relaxations with a learned potential, and not DFT, 2 runs (162 atoms): 6 to 9 s each on one shared H100.", "rough r²SCAN relaxations of a search, in our DFT code, 72 runs (162 atoms): 131 to 1,901 s each on 4 vCPUs (AMD EPYC, AMD EPYC 9755, Intel Xeon).", "r²SCAN relaxation and single point, in our DFT code, 7 runs (162 atoms): 141 to 912 s each on 8 vCPUs (AMD EPYC, AMD EPYC 9755).", "single points in HSE06, DD-PBE0, HISS, with the search for lower states, in our DFT code, 4 runs (162 atoms): 38 to 160 s each on one H100.", "HSE06 relaxation and single point, in our DFT code, 4 runs (162 atoms): 27 to 71 s each on one H100.", "r²SCAN force constants by finite differences, in our DFT code, 3 runs (162 atoms): 284 to 302 s each on 8 vCPUs (AMD EPYC, AMD EPYC 9755).", "the molecule O₂ in each method, in our DFT code (2 atoms): 66 s on one H200.", "the molecule H₂ in each method, in our DFT code (2 atoms): 73 s on one H200.", "single points in HSE06, DD-PBE0, HISS, with the search for lower states, in our DFT code (162 atoms): 48 s on one H200.", "HSE06 relaxation and single point, in our DFT code (162 atoms): 25 s on one H200.", "single points in r²SCAN, HSE06, DD-PBE0, HISS, with the search for lower states, in our DFT code (162 atoms): 124 s on one H200.", "single points in HSE06, with the search for lower states, in our DFT code (162 atoms): 35 s on one H200."]}